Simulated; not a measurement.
{"formula": "Ti2Zn2In", "space_group": "Cmmm", "property": "plasma frequency and Fermi velocity", "method": {"name": "r²SCAN", "program": "The DFT code and BoltzTraP2 26.3.1", "known_error": "In our tests on 28 metals, its plasma frequencies missed the measured ones by 13% in the median and were mostly too high, most of all in the magnets Fe and FeSn, at 1.7 and 2.6 times the measured."}, "notes": ["BoltzTraP2 interpolated the bands from 396 irreducible k-points. The sums over the Fermi surface are at 300 K, without spin–orbit coupling. The plasma frequency is Drude's, unscreened. All electrons are taken to have one mean free path λ, which isn't calculated. Correlations that make electrons heavier are left out.", "These are the figures of the magnetic order that is given, and can change much with that order."], "caution": "The crystal's structure or ground state is in some doubt; see the notes after the results.", "structure": {"cell": {"a": 4.211, "b": 13.232, "c": 2.969}, "sites": [["Ti", "4i", 0, 0.1173, 0], ["Zn", "4j", 0, 0.2963, 0.5], ["In", "2c", 0.5, 0, 0.5]], "relaxed_in": "r²SCAN", "starting_structure": "a calculated one from the Alexandria database"}, "values": {"plasma_frequency_eV": 2.41, "rms_fermi_velocity_1e5_m_per_s": 3.06, "resistivity_times_mean_free_path_1e-16_ohm_m2": 27.7, "lowest_plasma_frequency_eV": 1.44, "highest_plasma_frequency_eV": 3.45, "resistivity_times_mean_free_path_along_best_axis_1e-16_ohm_m2": 14.9, "resistivity_times_mean_free_path_along_worst_axis_1e-16_ohm_m2": 69.1}, "ground_state": {"method": "r²SCAN", "program": "dft", "energy_above_hull_meV_per_atom": 41, "magnetic_order": "antiferromagnetic", "kind_of_order_is_decided_in_this_method": false}, "notes_on_the_results": {"notes": ["The plasma frequency is 3.45 eV along c, 1.86 along a and 1.44 along b, with a root mean square of 2.41. On their own k-mesh, these sums have 0.39 states per eV and atom at the Fermi level.", "The resistivity times λ is 14.9 × 10⁻¹⁶ Ω m² along c, 37.4 along a and 69.1 along b, with a harmonic mean of 27.7.", "The remaining notes are on the crystal's structure and ground state.", "The magnetic order is undecided, since the lowest states are too close to rank with confidence. Only some starts reach its moments, and DFT often gives such a metal moments that the real one lacks, so this one's may not be real."]}, "run_times": {"this_property": ["r²SCAN single point with band energies, 3 runs (5 atoms, 1,080 k-points, spin-polarised): from 16 s (bands at 165 k-points) to 24 s (bands at 320 k-points) on 16 vCPUs (AMD EPYC), summing to 61 s.", "BoltzTraP2, band interpolation and Boltzmann transport, 2 runs (5 atoms, 10 bands): 4 s (165 irreducible k-points) and 5 s (396 irreducible k-points) on 4 vCPUs (Intel Xeon).", "Together these used 17 vCPU-minutes."]}}